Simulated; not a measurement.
{"formula": "LaZrTaN3", "space_group": "P2_1/m", "property": "Bader charges", "method": {"name": "r²SCAN, with Bader's analysis of the density", "program": "our DFT code", "known_error": "In our tests on over 100 crystals, our DFT code's and VASP's mean charges of an element differed by 0.01 e in the median, and by about 0.3 e at most, in perchlorates, where our DFT code's match a calculation with all the electrons."}, "notes": ["A Bader charge is not an oxidation state: in a salt it's usually smaller, and in an alloy it also counts how the atoms share the space.", "Our own script averages the atoms' charges, and gives any maximum of the density on a bond between two like atoms of a non-metal or metalloid to those atoms.", "Electrons between the atoms, as in an electride, count as an atom's unless the density has a maximum there.", "The values leave out spin–orbit coupling."], "structure": {"cell": {"a": 5.803, "b": 3.317, "c": 8.567, "beta": 103.71}, "sites": [["La", "2e", 0.1454, 0.25, 0.1904], ["Zr", "2e", 0.7322, 0.25, 0.4514], ["Ta", "2e", 0.3778, 0.25, 0.86], ["N", "2e", 0.0685, 0.25, 0.6567], ["N", "2e", 0.533, 0.25, 0.6523], ["N", "2e", 0.7321, 0.25, 0.0159]], "relaxed_in": "r²SCAN", "starting_structure": "a calculated one from the Alexandria database"}, "values": {"mean_charges_e": {"La": 1.63, "Zr": 2.03, "Ta": 1.76, "N": -1.81}, "mean_basin_volumes_Å3": {"La": 17.8, "Zr": 12.0, "Ta": 12.9, "N": 12.4}}, "ground_state": {"method": "r²SCAN", "program": "our DFT code", "energy_above_hull_meV_per_atom": 54, "magnetic_order": "none"}, "run_times": {"this_property": ["Our DFT code, r²SCAN single point with Bader charges (12 atoms, 560 k-points): 16 s on 16 vCPUs (AMD EPYC)."]}}